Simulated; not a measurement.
{"formula": "TaZn8", "space_group": "I4/mmm", "property": "orbital make-up of the electronic states", "method": {"name": "r²SCAN, with Löwdin's projections of the states", "program": "our DFT code", "known_error": "In our tests on 61 crystals, our DFT code and VASP agreed within 0.05 eV on a centre and 1 point on a share nine times in ten, but another choice of orbitals often changes a share by 10 to 60% of itself, and typically moves a centre by 0.1 eV, or by 0.3 for an early metal's d and 0.7 for a metal's p."}, "notes": ["Our DFT code projects the states on free atoms' orbitals, made orthogonal by Löwdin's method, and our own script averages over energy, so counts and shares are approximate.", "A shell's centre is the mean energy of the middle 80% of its filled states, over all its element's atoms, and its marks are the means around their 10% and 90% points. Its count includes its share of the bonds, so a formally empty shell has one too.", "In our tests against measurement (in arXiv:1505.05245 and arXiv:2007.11150), r²SCAN put the d states of Zn and Cd 1.6 to 3.2 eV too high.", "Energies are from the Fermi level, and states are counted down to −17 eV. A shell may have gaps between its marks, so its centre is a mean and needn't be a level. Weight in a distant band can pull a mark far out, and the centre too.", "Densities of states are of both spins, and are converged to about 5%, except beside narrow peaks and in dips. Those at the Fermi level are averaged over about 0.1 eV, so beside a steep edge they take in its tail.", "These states are calculated without spin–orbit coupling, which would split Ta 5d."], "caution": "Some of these results are doubtful; see the notes after them.", "values": {"filled_shells": {"Ta 5d": {"electrons_per_atom": 5.1, "centre_eV": -2.26, "lower_mark_eV": -6.3, "upper_mark_eV": -0.4}, "Zn 3d": {"electrons_per_atom": 10.0, "centre_eV": -7.91, "lower_mark_eV": -8.6, "upper_mark_eV": -7.3}}, "states_at_the_fermi_level_per_eV_per_atom": 0.4, "mean_states_per_eV_per_atom_in_ranges_from_the_fermi_level": {"−1.5 to 0 eV": 0.31, "−0.3 to 0 eV": 0.4, "0 to 0.3 eV": 0.36, "0 to 1.5 eV": 0.37}, "shares_at_the_fermi_level_percent": {"Ta 5d": 41, "Zn 3d": 3, "the rest": 56}, "states_at_the_fermi_level_per_eV_per_atom_of_its_element": {"Ta 5d": 1.47, "Zn 3d": 0.013}}, "structure": {"cell": {"a": 8.197, "c": 3.861}, "sites": [["Ta", "2a", 0, 0, 0], ["Zn", "8h", 0.3266, 0.3266, 0], ["Zn", "8i", 0.3383, 0, 0]], "relaxed_in": "r²SCAN", "starting_structure": "a calculated one from the Alexandria database"}, "ground_state": {"method": "r²SCAN", "program": "our DFT code", "energy_above_hull_meV_per_atom": 89, "magnetic_order": "none"}, "notes_on_the_results": {"notes": ["Within 1.5 eV of the Fermi level the density of states, per eV and atom and averaged over about 0.1 eV, is highest (0.54) at +1.40 eV. Within 1.5 eV of the Fermi level it is lowest (0.20) at −0.85 eV.", "The rest of the states lies in shells that aren't named, such as most elements' outer s, or in no orbital, as between the atoms. At the Fermi level it is so large that the named shells are a poor description. Most metals' empty p shells aren't projected on, so their neighbours' counts and shares take in part of that weight."]}, "run_times": {"this_property": ["Our DFT code, r²SCAN single point with density of states (9 atoms, 10×10×10 k-mesh, 19×19×19 k-mesh for the density of states): 36 s on 16 vCPUs (AMD EPYC)."]}}